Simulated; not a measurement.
{"series": "Ions by the loss of NEt2 from Al(NEt2)X, in the gas", "what_changes": "the ligand X", "about": "These values are gathered from the members' own records, and the series may have further members that aren't given here. A pair of members is compared in the methods that have both. The methods disagree on it if two put it in opposite orders, each by more than any stated margin, and it's otherwise too close to tell if one is within that margin. Signs are counted likewise. A percentage is null where the mean size is within the margin. Agreement between methods doesn't show that they're right.", "quantities": [{"quantity": "the threshold at 0 K of dissociative attachment, with the electron on what is lost, in eV", "methods_and_checks": ["A threshold is the least energy that an electron has to bring for the parts at rest, with no barrier or resonance calculated, and a negative one means that the step gives out energy. Single points in PySCF, in a triple-zeta basis with diffuse functions (quadruple zeta for CCSD(T)), on ωB97X-D3(BJ) structures, with a shared spin–orbit shift and, unless the value is vertical, zero-point energy. A member may never have been made. Each ion has the lowest form that any start reached. Other isomers weren't searched for, and may lie lower. Thresholds of attachment aren't checked against measurements."], "members": [{"member": "e⁻ + AlH(NEt2) → AlH + NEt2⁻ (X = H)", "ωB97M-V": 1.58, "PBE0-D3(BJ)": 1.89, "r²SCAN-D4": 1.97, "B2GP-PLYP-D3(BJ)": 1.83, "CCSD(T)": 1.72}, {"member": "e⁻ + AlMe(NEt2) → AlMe + NEt2⁻ (X = Me)", "ωB97M-V": 1.5, "PBE0-D3(BJ)": 1.77, "r²SCAN-D4": 1.84, "B2GP-PLYP-D3(BJ)": 1.73, "CCSD(T)": 1.63}, {"member": "e⁻ + AlCl(NEt2) → AlCl + NEt2⁻ (X = Cl)", "ωB97M-V": 0.98, "PBE0-D3(BJ)": 1.3, "r²SCAN-D4": 1.38, "B2GP-PLYP-D3(BJ)": 1.25, "CCSD(T)": 1.15}, {"member": "e⁻ + Al(NEt2)2 → Al(NEt2) + NEt2⁻ (X = NEt2, diethylamido)", "ωB97M-V": 1.11, "PBE0-D3(BJ)": 1.35, "r²SCAN-D4": 1.42, "B2GP-PLYP-D3(BJ)": 1.32}], "agreement": {"margin": 0.05, "all methods": {"on_each_member's_sign": {"agree": 4, "disagree": 0}, "on_each_pair's_order": {"agree": 5, "disagree": 0, "too_close_to_tell": 1}}, "PBE0-D3(BJ) against ωB97M-V": {"on_each_member's_sign": {"agree": 4, "disagree": 0}, "on_each_pair's_order": {"agree": 5, "disagree": 0, "too_close_to_tell": 1}, "mean_difference": 0.285, "mean_absolute_difference_as_percent_of_the_mean_size": 22.1, "mean_absolute_difference_in_changes_between_members_as_percent_of_their_mean_size": 12.8}, "r²SCAN-D4 against ωB97M-V": {"on_each_member's_sign": {"agree": 4, "disagree": 0}, "on_each_pair's_order": {"agree": 5, "disagree": 0, "too_close_to_tell": 1}, "mean_difference": 0.36, "mean_absolute_difference_as_percent_of_the_mean_size": 27.9, "mean_absolute_difference_in_changes_between_members_as_percent_of_their_mean_size": 14.6}, "B2GP-PLYP-D3(BJ) against ωB97M-V": {"on_each_member's_sign": {"agree": 4, "disagree": 0}, "on_each_pair's_order": {"agree": 6, "disagree": 0}, "mean_difference": 0.24, "mean_absolute_difference_as_percent_of_the_mean_size": 18.6, "mean_absolute_difference_in_changes_between_members_as_percent_of_their_mean_size": 9.1}, "CCSD(T) against ωB97M-V": {"on_each_member's_sign": {"agree": 3, "disagree": 0}, "on_each_pair's_order": {"agree": 3, "disagree": 0}, "mean_difference": 0.147, "mean_absolute_difference_as_percent_of_the_mean_size": 10.8, "mean_absolute_difference_in_changes_between_members_as_percent_of_their_mean_size": 6.7}}}, {"quantity": "the threshold at 0 K of dissociative ionisation, in eV", "methods_and_checks": ["A threshold is the least energy that an electron has to bring for the parts at rest, with no barrier or resonance calculated, and a negative one means that the step gives out energy. Single points in PySCF, in a triple-zeta basis with diffuse functions (quadruple zeta for CCSD(T)), on ωB97X-D3(BJ) structures, with a shared spin–orbit shift and, unless the value is vertical, zero-point energy. A member may never have been made. Each ion has the lowest form that any start reached. Other isomers weren't searched for, and may lie lower. The check that follows covers only the members that are marked as within it. On 16 measured thresholds of dissociative ionisation (of halomethanes, three hydrides and three carbonyls), ωB97M-V is off by a mean of 0.25 eV (2.1%), which passes the limit of 3% that was set beforehand, as do its trends."], "members": [{"member": "e⁻ + AlH(NEt2) → AlH⁺ + NEt2 + 2 e⁻ (X = H)", "ωB97M-V": 10.44, "PBE0-D3(BJ)": 10.6, "r²SCAN-D4": 10.58, "B2GP-PLYP-D3(BJ)": 10.61, "CCSD(T)": 10.74}, {"member": "e⁻ + AlMe(NEt2) → AlMe⁺ + NEt2 + 2 e⁻ (X = Me)", "ωB97M-V": 9.9, "PBE0-D3(BJ)": 10.0, "r²SCAN-D4": 9.99, "B2GP-PLYP-D3(BJ)": 10.07, "CCSD(T)": 10.21}, {"member": "e⁻ + AlCl(NEt2) → AlCl⁺ + NEt2 + 2 e⁻ (X = Cl)", "ωB97M-V": 10.93, "PBE0-D3(BJ)": 11.02, "r²SCAN-D4": 10.95, "B2GP-PLYP-D3(BJ)": 11.05, "CCSD(T)": 11.13}, {"member": "e⁻ + Al(NEt2)2 → Al(NEt2)⁺ + NEt2 + 2 e⁻ (X = NEt2, diethylamido)", "ωB97M-V": 9.44, "PBE0-D3(BJ)": 9.4, "r²SCAN-D4": 9.36, "B2GP-PLYP-D3(BJ)": 9.55}], "agreement": {"margin": 0.05, "all methods": {"on_each_member's_sign": {"agree": 4, "disagree": 0}, "on_each_pair's_order": {"agree": 6, "disagree": 0}}, "PBE0-D3(BJ) against ωB97M-V": {"on_each_member's_sign": {"agree": 4, "disagree": 0}, "on_each_pair's_order": {"agree": 6, "disagree": 0}, "mean_difference": 0.0775, "mean_absolute_difference_as_percent_of_the_mean_size": 1.0, "mean_absolute_difference_in_changes_between_members_as_percent_of_their_mean_size": 12.2}, "r²SCAN-D4 against ωB97M-V": {"on_each_member's_sign": {"agree": 4, "disagree": 0}, "on_each_pair's_order": {"agree": 6, "disagree": 0}, "mean_difference": 0.0425, "mean_absolute_difference_as_percent_of_the_mean_size": 0.8, "mean_absolute_difference_in_changes_between_members_as_percent_of_their_mean_size": 14.6}, "B2GP-PLYP-D3(BJ) against ωB97M-V": {"on_each_member's_sign": {"agree": 4, "disagree": 0}, "on_each_pair's_order": {"agree": 6, "disagree": 0}, "mean_difference": 0.143, "mean_absolute_difference_as_percent_of_the_mean_size": 1.4, "mean_absolute_difference_in_changes_between_members_as_percent_of_their_mean_size": 4.6}, "CCSD(T) against ωB97M-V": {"on_each_member's_sign": {"agree": 3, "disagree": 0}, "on_each_pair's_order": {"agree": 3, "disagree": 0}, "mean_difference": 0.27, "mean_absolute_difference_as_percent_of_the_mean_size": 2.6, "mean_absolute_difference_in_changes_between_members_as_percent_of_their_mean_size": 10.7}}}, {"quantity": "the threshold at 0 K of dissociative attachment, with the electron on what remains, in eV", "methods_and_checks": ["A threshold is the least energy that an electron has to bring for the parts at rest, with no barrier or resonance calculated, and a negative one means that the step gives out energy. Single points in PySCF, in a triple-zeta basis with diffuse functions (quadruple zeta for CCSD(T)), on ωB97X-D3(BJ) structures, with a shared spin–orbit shift and, unless the value is vertical, zero-point energy. A member may never have been made. Each ion has the lowest form that any start reached. Other isomers weren't searched for, and may lie lower. Thresholds of attachment aren't checked against measurements."], "members": [{"member": "e⁻ + AlH(NEt2) → AlH⁻ + NEt2 (X = H)", "ωB97M-V": 2.19, "PBE0-D3(BJ)": 2.14, "r²SCAN-D4": 2.15, "B2GP-PLYP-D3(BJ)": 2.38, "CCSD(T)": 2.25}, {"member": "e⁻ + AlCl(NEt2) → AlCl⁻ + NEt2 (X = Cl)", "ωB97M-V": 1.63, "PBE0-D3(BJ)": 1.61, "r²SCAN-D4": 1.66, "B2GP-PLYP-D3(BJ)": 1.82, "CCSD(T)": 1.74}], "agreement": {"margin": 0.05, "all methods": {"on_each_member's_sign": {"agree": 2, "disagree": 0}, "on_each_pair's_order": {"agree": 1, "disagree": 0}}, "PBE0-D3(BJ) against ωB97M-V": {"on_each_member's_sign": {"agree": 2, "disagree": 0}, "on_each_pair's_order": {"agree": 1, "disagree": 0}, "mean_difference": -0.035, "mean_absolute_difference_as_percent_of_the_mean_size": 1.8, "mean_absolute_difference_in_changes_between_members_as_percent_of_their_mean_size": 5.4}, "r²SCAN-D4 against ωB97M-V": {"on_each_member's_sign": {"agree": 2, "disagree": 0}, "on_each_pair's_order": {"agree": 1, "disagree": 0}, "mean_difference": -0.005, "mean_absolute_difference_as_percent_of_the_mean_size": 1.8, "mean_absolute_difference_in_changes_between_members_as_percent_of_their_mean_size": 12.5}, "B2GP-PLYP-D3(BJ) against ωB97M-V": {"on_each_member's_sign": {"agree": 2, "disagree": 0}, "on_each_pair's_order": {"agree": 1, "disagree": 0}, "mean_difference": 0.19, "mean_absolute_difference_as_percent_of_the_mean_size": 9.9, "mean_absolute_difference_in_changes_between_members_as_percent_of_their_mean_size": 0.0}, "CCSD(T) against ωB97M-V": {"on_each_member's_sign": {"agree": 2, "disagree": 0}, "on_each_pair's_order": {"agree": 1, "disagree": 0}, "mean_difference": 0.085, "mean_absolute_difference_as_percent_of_the_mean_size": 4.5, "mean_absolute_difference_in_changes_between_members_as_percent_of_their_mean_size": 8.9}}}]}